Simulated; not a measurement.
{"formula": "InAlSb2", "space_group": "P-4m2", "property": "self-trapping of a carrier as a small polaron", "of": {"carrier": "electron"}, "method": {"name": "r²SCAN+rVV10 supercell at one k-point, searched from several distortions in PBEsol, with the carrier's self-interaction avoided by taking its energy from an orbital of the distorted, neutral cell and its forces from a run with a twentieth of it", "program": "VASP 6.6.1, with our DFT code for the permittivities", "known_error": "In 34 cases in oxides and halides, of which only three were free holes, it agreed with measurement on whether a carrier traps itself."}, "notes": ["A starting distortion around a single atom was calculated for In and Al, and for no other element.", "The values leave out spin–orbit coupling.", "The remaining notes are on the crystal's structure and ground state.", "Without spin–orbit coupling, a narrow gap in r²SCAN+rVV10 of a compound of Sb, Te, Hg or Tl can be too wide as well as too narrow.", "With spin–orbit coupling a gap in r²SCAN+rVV10 is usually too narrow, so it needn't be nearer the real one than the gap without."], "structure": {"cell": {"a": 4.476, "c": 6.34}, "sites": [["In", "1a", 0, 0, 0], ["Al", "1c", 0.5, 0.5, 0.5], ["Sb", "2g", 0, 0.5, 0.2669]], "relaxed_in": "r²SCAN+rVV10", "starting_structure": "a calculated one from the Materials Project"}, "values": {"trapping_energy_eV": 0.0}, "ground_state": {"method": "r²SCAN+rVV10", "program": "our DFT code", "energy_above_hull_meV_per_atom": 8, "magnetic_order": "none"}, "notes_on_the_results": {"notes": ["The supercell has 48 atoms, and its images lie 11.8 Å apart. In that cell, at one mean-value k-point, away from Γ, VASP relaxed two starting distortions with PBEsol, in which none bound the electron, and then the likeliest of them with r²SCAN+rVV10. In r²SCAN+rVV10, at that k-point, the undistorted cell's lowest empty orbital is 42% on In, 41% on Sb and 17% on Al, counting only what lies within spheres about the atoms, which would miss much of it if it is s-like.", "No self-trapped electron was found. From the likeliest starting structure it spread too far to count as localised in both functionals, even when the forces that it exerts on the atoms were artificially increased. So the trapping energy is given as 0. A large polaron, wider than the cell, isn't ruled out.", "The remaining notes are on the crystal's structure and ground state.", "The crystal lies 8 meV per atom above another structure of this formula, one from Alexandria in space group I-42d."]}, "run_times": {"this_property": ["Our DFT code, r²SCAN single point, 2 runs (4 atoms): 3 s (294 k-points) and 6 s (72 k-points) on 4 vCPUs.", "Our DFT code, r²SCAN single point with band energies, 2 runs (4 atoms, 72 k-points): 10 s (bands at 27 k-points) and 13 s (bands at 66 k-points) on 4 vCPUs (Intel Xeon).", "Our DFT code, r²SCAN DFPT Γ-point phonons, permittivity and Born charges with their ground state (4 atoms, 245 k-points, further k-points of its own for the field's response): 78 s on 4 vCPUs (Intel Xeon Platinum 8488C)."]}}